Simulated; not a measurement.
{"formula": "La2Mg7", "space_group": "R-3m", "property": "orbital make-up of the electronic states", "method": {"name": "r²SCAN, with Löwdin's projections of the states", "program": "our DFT code", "known_error": "In our tests on 61 crystals, our DFT code and VASP agreed within 0.05 eV on a centre and 1 point on a share nine times in ten, but another choice of orbitals often changes a share by 10 to 60% of itself, and typically moves a centre by 0.1 eV, or by 0.3 for an early metal's d and 0.7 for a metal's p."}, "notes": ["Our DFT code projects the states on free atoms' orbitals, made orthogonal by Löwdin's method, and our own script averages over energy, so counts and shares are approximate.", "A shell's centre is the mean energy of the middle 80% of its filled states, over all its element's atoms, and its marks are the means around their 10% and 90% points. Its count includes its share of the bonds, so a formally empty shell has one too.", "Energies are from the Fermi level, and states are counted down to −12 eV, or −17 for La 5d. A shell may have gaps between its marks, so its centre is a mean and needn't be a level. Weight in a distant band can pull a mark far out, and the centre too.", "Densities of states are of both spins, and are converged to about 5%, except beside narrow peaks and in dips. Those at the Fermi level are averaged over about 0.1 eV, so beside a steep edge they take in its tail.", "The d shell of La is wide enough to take in part of the neighbours' states, so its weight in the filled states and at the Fermi level can be too high.", "The f shell of La is empty in the free atom, so its count is mixed in from other states, and its weight in the filled states and at the Fermi level depends much on the projection."], "caution": "Some of these results are doubtful; see the notes after them.", "structure": {"cell": {"a": 6.12, "c": 45.019}, "sites": [["La", "6c", 0, 0, 0.3473], ["La", "6c", 0, 0, 0.4472], ["Mg", "3a", 0, 0, 0], ["Mg", "6c", 0, 0, 0.1111], ["Mg", "6c", 0, 0, 0.2216], ["Mg", "9d", 0.5, 0, 0.5], ["Mg", "18h", 0.1656, 0.8344, 0.723]], "relaxed_in": "r²SCAN", "starting_structure": "a calculated one from the Alexandria database"}, "values": {"filled_shells": {"La 5d": {"electrons_per_atom": 2.8, "centre_eV": -1.13, "lower_mark_eV": -3.2, "upper_mark_eV": -0.2}, "La 4f": {"electrons_per_atom": 0.1, "centre_eV": -0.69, "lower_mark_eV": -2.2, "upper_mark_eV": -0.1}}, "states_at_the_fermi_level_per_eV_per_atom": 0.74, "mean_states_per_eV_per_atom_in_ranges_from_the_fermi_level": {"−1.5 to 0 eV": 0.63, "−0.3 to 0 eV": 0.73, "0 to 0.3 eV": 0.73, "0 to 1.5 eV": 0.92}, "shares_at_the_fermi_level_percent": {"La 5d": 51, "La 4f": 4, "the rest": 45}, "states_at_the_fermi_level_per_eV_per_atom_of_its_element": {"La 5d": 1.69, "La 4f": 0.13}}, "ground_state": {"method": "r²SCAN", "program": "our DFT code", "energy_above_hull_meV_per_atom": 40, "magnetic_order": "none"}, "notes_on_the_results": {"notes": ["Within 1.5 eV of the Fermi level the density of states, per eV and atom and averaged over about 0.1 eV, is highest (4.24) at the upper end of that range. Within 1.5 eV of the Fermi level it is lowest (0.46) at −1.25 eV.", "The rest of the states lies in shells that aren't named, such as most elements' outer s, or in no orbital, as between the atoms. At the Fermi level it is so large that the named shells are a poor description. Most metals' empty p shells aren't projected on, so their neighbours' counts and shares take in part of that weight."]}, "run_times": {"this_property": ["Our DFT code, r²SCAN single point with density of states (18 atoms, 7×7×7 k-mesh, 13×13×13 k-mesh for the density of states): 64 s on 16 vCPUs (AMD EPYC)."]}}